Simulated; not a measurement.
{"formula": "Ca2Cu4GeP3", "space_group": "P-4m2", "property": "Bader charges", "method": {"name": "r²SCAN, with Bader's analysis of the density", "program": "our DFT code", "known_error": "In our tests on over 100 crystals, our DFT code's and VASP's mean charges of an element differed by 0.01 e in the median, and by about 0.3 e at most, in perchlorates, where our DFT code's match a calculation with all the electrons."}, "notes": ["Sites are numbered by element in the order of the structure's list, and are given only where an element's atoms differ by 0.05 e or more.", "A Bader charge is not an oxidation state: in a salt it's usually smaller, and in an alloy it also counts how the atoms share the space.", "Our own script averages the atoms' charges, and gives any maximum of the density on a bond between two like atoms of a non-metal or metalloid to those atoms.", "Electrons between the atoms, as in an electride, count as an atom's unless the density has a maximum there."], "values": {"mean_charges_e": {"Ca": 1.42, "Cu": 0.05, "Ge": -0.09, "P": -0.99}, "charges_of_unlike_sites_e": {"Cu1": 0.18, "Cu2": 0.18, "Cu3": -0.07, "P1": -0.77, "P2": -1.1}, "mean_basin_volumes_Å3": {"Ca": 12.9, "Cu": 13.5, "Ge": 18.1, "P": 20.7}}, "structure": {"cell": {"a": 3.987, "c": 10.06}, "sites": [["Ca", "2g", 0, 0.5, 0.2389], ["Cu", "1a", 0, 0, 0], ["Cu", "1b", 0.5, 0.5, 0], ["Cu", "2g", 0, 0.5, 0.6399], ["Ge", "1c", 0.5, 0.5, 0.5], ["P", "1d", 0, 0, 0.5], ["P", "2g", 0, 0.5, 0.867]], "relaxed_in": "r²SCAN", "starting_structure": "a calculated one from the Alexandria database"}, "ground_state": {"method": "r²SCAN", "program": "our DFT code", "energy_above_hull_meV_per_atom": 43, "magnetic_order": "none"}, "run_times": {"this_property": ["Our DFT code, r²SCAN single point with Bader charges (10 atoms, 588 k-points): 46 s on 4 vCPUs (AMD EPYC)."]}}